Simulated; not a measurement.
{"formula": "Na2BiGaBr6", "space_group": "R3", "property": "band gap", "method": {"name": "HSE06, without phonons or spin–orbit coupling, but for the values that name the coupling", "program": "dft", "known_error": "In our tests on 56 compounds of Tl, Pb or Bi, HSE06 without spin–orbit coupling missed the measured gap by 0.5 eV on average, and was usually too wide."}, "notes": ["The change that spin–orbit coupling makes to the gap is from HSE06 made self-consistent with it.", "In our tests on 16 gaps under 4 eV, HSE06 with the coupling was 0.2 eV narrower than measured on average, and it can be 1 eV narrower in an ionic crystal.", "Coordinates of k are in the reciprocal axes of the conventional cell."], "structure": {"cell": {"a": 7.368, "c": 20.216}, "sites": [["Na", "3a", 0, 0, 0], ["Na", "3a", 0, 0, 0.4896], ["Bi", "3a", 0, 0, 0.681], ["Ga", "3a", 0, 0, 0.1907], ["Br", "9b", 0.0192, 0.7074, 0.5914], ["Br", "9b", 0.019, 0.3411, 0.7557]], "relaxed_in": "r²SCAN+rVV10", "starting_structure": "a calculated one from the Alexandria database"}, "values": {"band_gap_eV": 2.76, "gap_type": "indirect", "valence_top_at": "Γ", "conduction_bottom_at": "zone-boundary point k = (0, 0.5, 1)", "least_direct_gap_eV": 2.81, "least_direct_gap_at": "Γ", "band_gap_with_spin_orbit_eV": 1.71, "gap_type_with_spin_orbit": "direct, or nearly so", "least_direct_gap_with_spin_orbit_eV": 1.71}, "ground_state": {"method": "r²SCAN+rVV10", "program": "dft", "energy_above_hull_meV_per_atom": 88, "band_gap_eV": 2.39, "band_gap_with_spin_orbit_eV": 1.39, "magnetic_order": "none"}, "run_times": {"this_property": ["HSE06 single point with band energies, 2 runs (10 atoms): 14 s (3×3×3 k-mesh, bands at 1 k-point) and 21 s (16 k-points, bands at 2 k-points) on 16 vCPUs (Intel Xeon).", "HSE06+SOC single point with band energies (10 atoms, 16 k-points, bands at 2 k-points): 80 s on 16 vCPUs (AMD EPYC).", "Together these used 31 vCPU-minutes."]}}